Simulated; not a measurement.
{"formula": "Y7Zn3", "space_group": "Amm2", "property": "magnetic ground state among collinear orders", "method": {"name": "r²SCAN", "program": "dft", "known_error": "On metals with no moment on V to Ni or in an f shell in our tests, it told rightly whether a magnet has a net moment or is an antiferromagnet in 4 of 7, gave moments to 7 of 18 that have no magnetic order, and made weak magnets' moments several times too large. Its competing phases and elements may have used any of our builds. Put on one zero, their energies agreed within 0.13 meV per atom in nine of ten, but about one magnetic run in fifty ended in another state."}, "notes": ["The moments are spins alone, and a site's is that within a sphere whose radius is about 0.4 of its atom's shortest bond.", "A label such as Y1 counts that element's sites, in the structure's order."], "caution": "Some of these results are doubtful; see the notes after them.", "structure": {"cell": {"a": 5.228, "b": 3.652, "c": 27.975}, "sites": [["Y", "2a", 0, 0, 0], ["Y", "2a", 0, 0, 0.1715], ["Y", "2a", 0, 0, 0.3836], ["Y", "2a", 0, 0, 0.785], ["Y", "2b", 0.5, 0, 0.0811], ["Y", "2b", 0.5, 0, 0.2592], ["Y", "2b", 0.5, 0, 0.4615], ["Zn", "2a", 0, 0, 0.5842], ["Zn", "2b", 0.5, 0, 0.6725], ["Zn", "2b", 0.5, 0, 0.8544]], "relaxed_in": "r²SCAN", "starting_structure": "a calculated one from the Alexandria database"}, "values": {"magnetic_order": "antiferromagnetic", "kind_of_order_is_decided_in_this_method": false, "net_moment_μB_per_formula_unit": 0.0, "site_moments_μB": {"Y1": [0.03, -0.03], "Y3": [0.2, -0.2], "Y4": [0.21, -0.21]}, "list_of_orders": [{"order": "the ground state's order (spins opposed in all of the Y3–Y3 pairs at 5.23 Å and all of the Y3–Y4 pairs at 11.23 Å)", "energy_meV_per_magnetic_atom": -1.3}, {"order": "spins opposed in all of the Y3–Y3 pairs at 5.23 Å and none of the Y3–Y4 pairs at 11.23 Å", "energy_meV_per_magnetic_atom": -0.6}, {"order": "parallel spins (0.2 μB on only half of the Y)", "energy_meV_per_magnetic_atom": 0}]}, "ground_state": {"method": "r²SCAN", "program": "dft", "energy_above_hull_meV_per_atom": 117}, "notes_on_the_results": {"notes": ["By their coarse meshes of k-points, the list's energies can be several meV off.", "The magnetic order is undecided, since the lowest states are too close to rank with confidence. One of them has a net moment of 0.7 μB per formula unit, and the values are for another. Spins are parallel out to 3.65 Å, and opposed in all of the Y3–Y3 pairs at 5.23 Å and in all of the Y4–Y4 pairs at 5.23 Å. The spins form (102) layers 1.0 to 3.9 Å apart, two up and two down. DFT often gives a metal weak moments that the real one lacks, so this one's may not be real.", "This is the lowest state found from seven collinear starts. The list's distances and energies, per magnetic atom, are from rougher runs with fewer k-points, on the structure relaxed from parallel spins. With the full k-points, and relaxed only where that promised a gain, this state lies 1.0 meV per magnetic atom below parallel spins. Relaxing this order promised next to no gain, so its structure is the one to which the parallel start relaxed. The list leaves out further states, from +0.3 up. The atoms that count as magnetic here are 2/7 of the Y."]}}